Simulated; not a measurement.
{"formula": "MnP4", "space_group": "Cc", "property": "phonon spectrum", "method": {"name": "harmonic phonons by finite displacements in r²SCAN", "program": "The DFT code for the forces and phonopy 4.13 for the interpolation, with our own scripts for the force constants and sums", "known_error": "In our tests of r²SCAN on insulators without moments, the highest optical frequency at Γ, without any longitudinal shift, was typically 1.3% from the measured one (91 crystals) and the entropy at 298 K 1.2% (62), with nine in ten within about 6 and 4%, but one soft polar mode was 30% too low."}, "notes": ["The force constants are from frozen waves at 6 distinct wavevectors, on a superlattice that is at least 10 Å across.", "The LO–TO splitting is from Born charges and ε∞ found by perturbation theory with r²SCAN.", "The optical frequencies at Γ are without the shift of the longitudinal modes.", "The sums over the modes are given whether or not the crystal survives to each temperature, and leave out anharmonicity and thermal expansion.", "An instability between the calculated wavevectors could be missed, as could a weak one to a uniform strain.", "The Debye temperature is that of a Debye spectrum with the same mean frequency, and can lie far from the usual one, which rests on the sound waves.", "The dispersion's lines are in the reciprocal axes of the conventional cell, and run from Γ up to the wave that doubles the primitive cell. A point with * is interpolated, which is least sure for the lowest branches, and can make a real mode imaginary. At ζ = 0 the longitudinal modes have their shift for that direction.", "Wavevectors q are in the reciprocal axes of the conventional cell. After ≡ comes the shortest equivalent one."], "structure": {"cell": {"a": 5.096, "b": 10.503, "c": 10.859, "beta": 93.82}, "sites": [["Mn", "4a", 0, 0.1, 0], ["Mn", "4a", 0.2184, 0.2278, 0.2217], ["P", "4a", 0.0186, 0.1156, 0.7875], ["P", "4a", 0.0303, 0.4183, 0.7624], ["P", "4a", 0.1873, 0.4498, 0.9573], ["P", "4a", 0.1951, 0.2467, 0.4405], ["P", "4a", 0.2885, 0.0555, 0.5215], ["P", "4a", 0.3033, 0.2533, 0.021], ["P", "4a", 0.4135, 0.1199, 0.7113], ["P", "4a", 0.425, 0.4276, 0.6966]], "relaxed_in": "r²SCAN", "starting_structure": "a calculated one from the Materials Project"}, "values": {"has_imaginary_modes": false, "highest_frequency_cm-1": 545, "optical_frequencies_at_gamma_cm-1": [129, 129, 141, 142, 173, 191, 228, 231, 239, 244, 252, 255, 270, 286, 290, 295, 299, 305, 314, 316, 318, 319, 326, 328, 331, 340, 343, 345, 352, 354, 358, 370, 370, 374, 401, 413, 415, 421, 423, 431, 433, 437, 442, 442, 444, 453, 456, 459, 462, 466, 476, 479, 491, 508, 517, 527, 536], "highest_longitudinal_frequency_at_gamma_cm-1": 537, "frequencies_at_zone_boundary_cm-1": {"q = (0, 0, 1/2)": [73, 73, 77, 77, 130, 130, 166, 166, 181, 181, 242, 242, 247, 247, 275, 275, 286, 286, 298, 298, 309, 309, 318, 318, 323, 323, 332, 332, 343, 343, 350, 350, 361, 361, 366, 366, 398, 398, 416, 416, 421, 421, 431, 431, 439, 439, 442, 442, 457, 457, 462, 462, 471, 471, 484, 484, 511, 511, 535, 535], "q = (1, 0, 0) ≡ (0, 1, 0)": [138, 153, 166, 179, 191, 197, 207, 210, 211, 214, 226, 232, 240, 241, 245, 259, 267, 281, 282, 289, 291, 297, 309, 310, 311, 313, 315, 320, 324, 331, 335, 343, 360, 364, 364, 373, 375, 382, 389, 398, 424, 424, 427, 439, 439, 444, 449, 454, 460, 461, 470, 471, 474, 474, 485, 490, 505, 513, 527, 533], "q = (1/2, 1/2, 1/2)": [159, 171, 181, 183, 192, 198, 199, 201, 214, 222, 235, 238, 244, 248, 262, 264, 268, 277, 278, 278, 286, 293, 298, 303, 312, 318, 327, 337, 338, 343, 348, 353, 354, 361, 365, 374, 375, 382, 394, 396, 413, 420, 428, 431, 434, 437, 438, 444, 455, 458, 462, 466, 475, 485, 494, 498, 512, 521, 534, 540], "q = (1/2, 1/2, 0)": [164, 168, 179, 181, 197, 205, 206, 211, 220, 228, 232, 237, 240, 243, 247, 252, 259, 276, 279, 282, 288, 292, 299, 305, 315, 318, 331, 333, 337, 341, 348, 352, 357, 359, 367, 374, 380, 385, 391, 398, 414, 423, 428, 428, 435, 436, 439, 442, 451, 458, 464, 465, 478, 481, 491, 506, 510, 517, 533, 541], "q = (1, 0, 1/2) ≡ (0, 1, 1/2)": [164, 164, 173, 173, 175, 175, 190, 190, 222, 222, 245, 245, 247, 247, 254, 254, 267, 267, 276, 276, 298, 298, 303, 303, 314, 314, 319, 319, 330, 330, 342, 342, 355, 355, 372, 372, 382, 382, 388, 388, 424, 424, 433, 433, 441, 441, 452, 452, 462, 462, 470, 470, 478, 478, 484, 484, 508, 508, 532, 532]}, "dispersion_cm-1": {"(ζ, 0, 0)": {"ζ = 0": [0, 0, 0, 129, 129, 141, 142, 173, 191, 228, 231, 239, 244, 252, 255, 271, 286, 290, 295, 299, 305, 314, 316, 318, 319, 326, 328, 331, 340, 344, 345, 352, 354, 366, 370, 374, 397, 401, 413, 416, 421, 423, 431, 433, 437, 442, 442, 445, 454, 456, 459, 462, 467, 476, 479, 491, 510, 517, 527, 536], "ζ = 1/2*": [160, 174, 180, 185, 199, 205, 207, 208, 217, 218, 229, 232, 242, 247, 250, 256, 262, 268, 278, 278, 286, 292, 304, 308, 313, 322, 329, 335, 339, 343, 346, 352, 355, 365, 369, 369, 374, 384, 390, 405, 415, 421, 428, 432, 435, 435, 440, 444, 453, 458, 462, 466, 478, 480, 492, 504, 513, 514, 534, 540], "ζ = 1": [138, 153, 166, 179, 191, 197, 207, 210, 211, 214, 226, 232, 240, 241, 245, 259, 267, 281, 282, 289, 291, 297, 309, 310, 311, 313, 315, 320, 324, 331, 335, 343, 360, 364, 364, 373, 375, 382, 389, 398, 424, 424, 427, 439, 439, 444, 449, 454, 460, 461, 470, 471, 474, 474, 485, 490, 505, 513, 527, 533]}, "(0, ζ, 0)": {"ζ = 0": [0, 0, 0, 129, 129, 141, 142, 173, 191, 228, 231, 239, 244, 252, 255, 270, 286, 291, 295, 299, 305, 314, 316, 319, 320, 326, 329, 331, 340, 343, 345, 352, 358, 362, 370, 374, 394, 403, 415, 416, 421, 423, 431, 433, 437, 442, 444, 445, 453, 456, 459, 466, 468, 479, 479, 492, 508, 518, 529, 536], "ζ = 1/2*": [76, 97, 134, 157, 162, 175, 178, 189, 203, 225, 229, 231, 241, 245, 257, 259, 264, 275, 280, 285, 298, 304, 314, 317, 318, 323, 325, 328, 336, 343, 348, 351, 360, 368, 370, 375, 387, 392, 396, 409, 420, 425, 427, 437, 437, 440, 445, 450, 457, 460, 465, 469, 471, 475, 486, 489, 507, 516, 528, 534], "ζ = 1": [138, 153, 166, 179, 191, 197, 207, 210, 211, 214, 226, 232, 240, 241, 245, 259, 267, 281, 282, 289, 291, 297, 309, 310, 311, 313, 315, 320, 324, 331, 335, 343, 360, 364, 364, 373, 375, 382, 389, 398, 424, 424, 427, 439, 439, 444, 449, 454, 460, 461, 470, 471, 474, 474, 485, 490, 505, 513, 527, 533]}, "(0, 0, ζ)": {"ζ = 0": [0, 0, 0, 129, 129, 141, 142, 173, 191, 228, 231, 240, 244, 253, 255, 270, 286, 290, 295, 299, 306, 314, 316, 318, 319, 328, 328, 337, 340, 344, 350, 352, 354, 359, 370, 370, 396, 401, 413, 416, 421, 423, 432, 433, 437, 442, 443, 445, 453, 456, 460, 462, 468, 476, 479, 491, 510, 517, 527, 536], "ζ = 1/4*": [37, 40, 67, 106, 108, 153, 159, 174, 183, 196, 236, 242, 245, 251, 272, 275, 281, 292, 295, 299, 304, 312, 314, 320, 321, 329, 329, 335, 341, 344, 350, 351, 356, 362, 368, 369, 395, 401, 413, 416, 421, 422, 431, 433, 438, 441, 442, 443, 455, 457, 461, 462, 468, 475, 481, 489, 510, 514, 531, 536], "ζ = 1/2": [73, 73, 77, 77, 130, 130, 166, 166, 181, 181, 242, 242, 247, 247, 275, 275, 286, 286, 298, 298, 309, 309, 318, 318, 323, 323, 332, 332, 343, 343, 350, 350, 361, 361, 366, 366, 398, 398, 416, 416, 421, 421, 431, 431, 439, 439, 442, 442, 457, 457, 462, 462, 471, 471, 484, 484, 511, 511, 535, 535]}}, "density_of_states": {"bin_width_cm-1": 40, "percent_of_modes": [0, 0, 1, 3, 7, 10, 10, 12, 13, 10, 11, 13, 7, 3]}, "mean_frequency_cm-1": 343, "mean_frequency_by_element_cm-1": {"Mn": 308, "P": 352}, "debye_temperature_of_the_mean_frequency_K": 658, "widest_gap_cm-1": 0, "zero_point_energy_meV_per_atom": 63.8, "vibrational_free_energy_meV_per_atom": {"50 K": 64, "100 K": 63, "200 K": 57, "298 K": 44, "600 K": -35, "1000 K": -195}, "vibrational_entropy_J_per_K_mol_atoms": {"50 K": 0.3, "100 K": 2.3, "200 K": 9.7, "298 K": 16.8, "600 K": 32.1, "1000 K": 44.4}, "isochoric_heat_capacity_J_per_K_mol_atoms": {"50 K": 1.0, "100 K": 5.9, "200 K": 15.4, "298 K": 19.7, "600 K": 23.5, "1000 K": 24.4}, "isochoric_specific_heat_at_298_K_J_per_g_K": 0.551, "mean_on_site_force_constant_N_per_m": {"Mn": 335, "P": 249}, "rms_displacement_along_one_axis_at_298_K_Å": {"Mn": 0.05, "P": 0.059}, "rms_displacement_along_one_axis_at_0_K_Å": {"Mn": 0.034, "P": 0.042}, "rms_displacement_by_axis_at_298_K_Å": {"Mn": {"a": 0.05, "b": 0.048, "c": 0.051}, "P": {"a": 0.057, "b": 0.059, "c": 0.061}}}, "ground_state": {"method": "r²SCAN", "program": "dft", "energy_above_hull_meV_per_atom": 0, "magnetic_order": "none"}, "notes_on_the_results": {"notes": ["The zone's boundary is listed only where a wave doubles the cell. The softest mode there has 70% of its kinetic energy on P and 30% on Mn, and moves the atoms mostly along b.", "The spectrum has no gap wider than 6 cm⁻¹.", "The remaining notes are on the crystal's structure and ground state.", "At its size, the gap in r²SCAN is typically 20 to 40% too narrow, by our tests, and can be under half the real one."]}, "run_times": {"this_property": ["r²SCAN single point, 271 runs: from 11 s (20 atoms, 192 k-points) to 2.6 min (40 atoms, 96 k-points) on 16 vCPUs, summing to 4.7 h.", "r²SCAN DFPT permittivity and Born charges with their ground state (20 atoms, 144 k-points, further k-points of its own for the field's response): 64 s on 16 vCPUs (AMD EPYC).", "phonopy, phonon spectrum and thermal properties from given force constants (20 atoms): 9 s on 4 vCPUs (AMD EPYC).", "phonopy, phonon density of states from given force constants (20 atoms): 5 s on 4 vCPUs (AMD EPYC).", "phonopy, phonon dispersion from given force constants (20 atoms): 2 s on 4 vCPUs (AMD EPYC).", "Together these used 76 vCPU-hours."]}}